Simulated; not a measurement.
{"material": "amorphous SiO₂/largely crystalline HfO₂ with an oxide layer of 75% Y and 25% Gd", "family": "dipole layers between amorphous silica and largely crystalline hafnia", "design": {"dopant": "Y", "codopant": "Gd", "share": 25}, "added_cations_1e14_per_cm2": {"Gd": 1.81, "Y": 5.44}, "method": "Learned potentials made this structure. NEP89 quenched the two films, and PET-MAD relaxed them, and then, with every mass set to 25 u, melted the middle of the stack at 5000 K, held it at 3200 K for 4.5 ps, cooled it to 1400 K in 9 ps and then to 100 K, and relaxed it. r²SCAN in VASP at 420 eV (PAW, Γ point, dipole correction) then relaxed it for up to 12 steps, towards 0.12 eV/Å. Atoms tagged 0 stayed where the potentials put them, and those tagged 2 moved as one body. A threshold shift is the vacuum step of a blank, which is the same stack with a layer of HfO₂, less this stack's. The learned potential is poor for open 4f shells, so it melted Y in place of Gd, and only the DFT relaxation tells the two apart. There Gd is trivalent, with its 4f electrons held in the core, so their levels are left out of the gap. Our DFT code has no PAW file of Eu, Gd or Yb with 4f in the core, so VASP calculated these cells. The undoped ones are our DFT code's.", "check_against_measurements": "This method missed its check: for six elements, differences between mean shifts were 0.32 V off, where 0.25 was allowed and predicting no change gives 0.44. That supports a large change's direction, and not its size. The other quantities are unchecked. Measured with Gd alone, in other stacks: about −0.35 V from a cap of unknown dose, though +0.11 V without the gate's silicon overlayer (Caraveo-Frescas et al., Applied Physics Letters, 2012). Measured with Y alone, in other stacks: −0.14 V for 0.1 nm of its oxide, and −0.22 V for 0.7 nm (Zheng et al., IEEE Transactions on Electron Devices, 2022).", "limits": "There is no silicon channel, gate metal or fixed charge, and the layer was put at the interface by hand. The potentials have no explicit long-range electrostatics. PET-MAD's energies favour large dipoles more than r²SCAN's do, so it probably exaggerates differences between layers. The slab's free faces can set its gap. The melt's height is fixed by an assumed volume for each oxide, which the added thickness mostly repeats.", "note": "This is one small glass. Its step scatters from glass to glass by 0.6 to 1.2 V, depending on the layer, so only the mean of many is a prediction. A state's shares are of its weight inside VASP's PAW spheres, and another division would give other shares.", "zero_of_the_shifts": "The blank only adds HfO₂ to HfO₂, which should shift nothing, yet its vacuum step lies 0.26 ± 0.05 V from that of the stack with no layer, for an unknown cause. So the zero of these shifts is unsure by about that much, and those from the blank were mostly more negative than the measured ones.", "threshold_shift_of_all_cells_V": {"mean": -0.417, "standard_error": 0.066, "cells": 128, "mean_from_the_stack_with_no_layer": -0.152}, "r2SCAN": {"vacuum_step_hafnia_less_silica_eV": -1.225, "slab_gap_eV": 4.203, "highest_filled_state_shares": {"O": 0.89, "Si": 0.0, "Hf": 0.03, "Y": 0.04, "Gd": 0.05}, "lowest_empty_state_shares": {"O": 0.12, "Si": 0.0, "Hf": 0.87, "Y": 0.0, "Gd": 0.0}, "threshold_shift_V": -0.471, "largest_force_left_eV_per_angstrom": 0.204, "dopants": {"Gd": {"effective_coordination_number": 5.66, "oxygen_bond_angstrom": 2.274, "share_of_its_oxygens_on_Si": 0.17, "share_of_its_oxygens_on_Hf": 0.83}, "Y": {"effective_coordination_number": 5.66, "oxygen_bond_angstrom": 2.266, "share_of_its_oxygens_on_Si": 0.3, "share_of_its_oxygens_on_Hf": 0.78}}, "Si_O_Si_bridges": 43, "oxygens_on_one_Si": 10, "O_O_bonds": 0}, "structure_from_the_learned_potentials": {"cell_angstrom": [10.5, 10.5, 29.0], "elements": "O O O O O Si Si O O O O O O O Si O O Si O O O Si Si Si Si O O Si O O O Si O Si O O O O O O O Si O O O Si O Si O O Si Si O O Si O Si O O Si Si O O O Si O Si O O Si O Si O O O O Hf Hf O Hf Hf O O O O O O O O Hf O O Hf Hf O Hf O Hf Hf O O O Hf O Hf Hf O Hf O Hf O O O O Hf O Hf Hf O Hf O Hf O Hf O O O O O O O O O O O O O O O Hf Hf Hf O O O O O Y O O Y O Y O Y O O O Gd Y Y Gd O O", "tags": "00010000110000011110000101110100111110010010011010111110110100111001111021121221221111122221212221111121122211212212122211121112221211222121211211111111111111111111", "positions_angstrom": [[8.595, 2.858, 5.21], [7.49, 2.323, 7.52], [4.572, 2.184, 7.804], [4.591, 6.063, 12.01], [8.938, 7.068, 8.461], [7.246, 3.088, 6.111], [4.482, 1.883, 6.215], [7.182, 4.684, 6.394], [8.308, 3.125, 11.929], [4.717, 0.082, 9.421], [0.291, 10.341, 7.874], [3.583, 8.041, 5.758], [9.866, 8.601, 6.168], [5.073, 6.066, 6.322], [10.054, 2.414, 5.812], [10.24, 4.619, 11.432], [1.988, 5.739, 12.003], [4.588, 1.681, 9.314], [3.158, 2.206, 9.936], [5.875, 2.416, 5.531], [7.478, 7.368, 6.36], [3.532, 6.531, 6.362], [8.811, 2.454, 8.442], [4.409, 7.721, 11.819], [6.568, 6.095, 6.897], [8.776, 3.741, 9.374], [2.388, 9.886, 10.535], [6.791, 0.972, 16.077], [2.935, 6.519, 7.883], [3.412, 4.917, 9.939], [10.207, 0.818, 5.474], [3.209, 9.513, 6.346], [3.588, 3.604, 12.196], [9.96, 8.751, 11.786], [0.43, 9.133, 13.034], [1.735, 1.764, 12.343], [8.97, 1.141, 9.347], [2.65, 5.409, 5.548], [6.499, 6.269, 8.518], [5.773, 2.2, 10.345], [4.184, 0.282, 5.97], [2.167, 3.931, 6.089], [1.02, 5.849, 9.534], [8.343, 9.506, 7.987], [10.048, 2.59, 7.422], [7.685, 6.766, 9.515], [9.774, 6.482, 15.276], [9.527, 10.202, 8.884], [7.944, 5.682, 10.705], [0.786, 3.398, 5.386], [3.394, 5.073, 11.543], [3.001, 2.197, 11.532], [9.913, 9.5, 10.323], [4.281, 8.135, 10.253], [0.636, 5.895, 11.103], [2.064, 4.099, 7.724], [3.532, 9.452, 9.532], [4.19, 1.128, 12.08], [1.741, 9.798, 5.75], [8.756, 4.253, 10.897], [8.673, 8.107, 7.192], [3.147, 9.31, 7.948], [10.333, 7.213, 11.457], [5.899, 8.107, 12.472], [7.059, 8.93, 11.643], [3.262, 2.797, 5.685], [2.335, 5.307, 8.794], [7.23, 8.158, 10.227], [6.612, 10.483, 11.583], [5.825, 1.383, 11.775], [8.457, 8.822, 12.426], [0.245, 10.005, 6.284], [3.845, 2.842, 23.724], [4.631, 2.952, 19.979], [4.418, 4.595, 14.814], [1.403, 2.842, 23.784], [8.967, 1.15, 19.601], [2.552, 4.591, 23.358], [9.053, 8.091, 21.77], [3.256, 4.76, 16.386], [10.464, 6.34, 22.26], [9.093, 9.846, 23.72], [7.412, 4.534, 14.31], [4.627, 8.429, 17.926], [2.46, 6.591, 19.468], [5.006, 9.792, 20.154], [2.499, 9.678, 19.627], [9.093, 2.845, 23.722], [6.651, 2.843, 23.777], [2.551, 1.091, 23.357], [6.332, 1.093, 21.959], [10.126, 2.883, 20.075], [7.798, 4.592, 23.351], [3.605, 4.774, 19.667], [1.403, 9.839, 23.783], [10.466, 2.843, 22.254], [9.055, 1.099, 21.766], [4.034, 9.185, 15.931], [6.257, 9.886, 18.436], [6.987, 6.368, 16.023], [7.337, 8.291, 18.054], [7.5, 2.76, 19.719], [2.552, 8.09, 23.36], [5.959, 10.072, 16.228], [8.596, 5.091, 15.96], [5.214, 6.343, 22.25], [6.328, 4.593, 21.96], [7.799, 8.092, 23.352], [9.993, 1.079, 17.853], [8.129, 2.777, 13.89], [3.805, 1.093, 21.772], [2.117, 4.341, 18.354], [6.652, 6.344, 23.775], [3.845, 9.845, 23.729], [0.83, 6.176, 18.317], [3.803, 8.097, 21.773], [3.722, 8.143, 19.707], [7.802, 1.093, 23.349], [1.08, 1.092, 21.968], [10.467, 9.84, 22.253], [10.287, 6.124, 20.076], [8.759, 4.495, 19.574], [4.706, 4.602, 17.898], [5.214, 2.843, 22.251], [4.918, 6.335, 20.055], [4.327, 7.433, 15.244], [5.799, 2.298, 16.06], [1.078, 4.594, 21.972], [1.405, 6.34, 23.79], [3.848, 6.343, 23.726], [10.242, 9.987, 20.084], [6.653, 9.844, 23.778], [9.931, 4.747, 17.785], [9.478, 3.323, 15.34], [9.05, 4.599, 21.767], [3.801, 4.597, 21.77], [9.093, 6.342, 23.731], [4.89, 1.059, 18.264], [1.08, 8.087, 21.971], [3.521, 0.986, 19.655], [5.214, 9.844, 22.254], [6.084, 2.828, 18.253], [7.652, 10.135, 19.824], [6.33, 8.094, 21.961], [0.014, 7.941, 17.961], [2.022, 9.148, 16.274], [2.075, 1.495, 18.479], [0.957, 7.629, 15.022], [6.166, 2.176, 13.132], [1.848, 6.154, 16.4], [2.341, 10.15, 12.709], [7.418, 4.328, 17.726], [8.869, 8.122, 19.57], [7.705, 6.163, 19.677], [0.942, 9.986, 18.133], [3.262, 8.205, 12.778], [7.853, 1.032, 14.904], [7.35, 1.135, 17.645], [6.293, 6.416, 18.049], [0.678, 2.821, 17.308], [4.194, 2.32, 14.454], [5.818, 6.174, 14.265], [3.674, 0.16, 14.591], [2.473, 3.055, 15.887]]}, "structure_after_r2SCAN": {"cell_angstrom": [10.5, 10.5, 29.0], "elements": "O O O O O Si Si O O O O O O O Si O O Si O O O Si Si Si Si O O Si O O O Si O Si O O O O O O O Si O O O Si O Si O O Si Si O O Si O Si O O Si Si O O O Si O Si O O Si O Si O O O O Hf Hf O Hf Hf O O O O O O O O Hf O O Hf Hf O Hf O Hf Hf O O O Hf O Hf Hf O Hf O Hf O O O O Hf O Hf Hf O Hf O Hf O Hf O O O O O O O O O O O O O O O Hf Hf Hf O O O O O Y O O Y O Y O Y O O O Gd Y Y Gd O O", "tags": "00010000110000011110000101110100111110010010011010111110110100111001111021121221221111122221212221111121122211212212122211121112221211222121211211111111111111111111", "positions_angstrom": [[8.595, 2.858, 5.21], [7.49, 2.323, 7.52], [4.572, 2.184, 7.804], [4.552, 6.143, 11.948], [8.938, 7.068, 8.461], [7.246, 3.088, 6.111], [4.482, 1.883, 6.215], [7.182, 4.684, 6.394], [8.275, 3.144, 11.856], [4.652, 0.107, 9.448], [0.291, 10.341, 7.874], [3.583, 8.041, 5.758], [9.866, 8.601, 6.168], [5.073, 6.066, 6.322], [10.054, 2.414, 5.812], [10.223, 4.653, 11.42], [1.989, 5.801, 11.98], [4.546, 1.706, 9.308], [3.097, 2.239, 9.879], [5.875, 2.416, 5.531], [7.478, 7.368, 6.36], [3.532, 6.531, 6.362], [8.811, 2.454, 8.442], [4.376, 7.8, 11.822], [6.568, 6.095, 6.897], [8.778, 3.773, 9.337], [2.305, 9.884, 10.534], [6.665, 1.14, 15.88], [2.935, 6.519, 7.883], [3.422, 4.93, 9.924], [10.207, 0.818, 5.474], [3.209, 9.513, 6.346], [3.532, 3.63, 12.149], [9.923, 8.777, 11.773], [0.335, 9.239, 13.038], [1.656, 1.81, 12.271], [8.974, 1.145, 9.349], [2.65, 5.409, 5.548], [6.499, 6.269, 8.518], [5.73, 2.246, 10.314], [4.184, 0.282, 5.97], [2.167, 3.931, 6.089], [1.02, 5.854, 9.533], [8.343, 9.506, 7.987], [10.048, 2.59, 7.422], [7.676, 6.789, 9.505], [9.633, 6.463, 14.769], [9.527, 10.202, 8.884], [7.939, 5.719, 10.703], [0.786, 3.398, 5.386], [3.377, 5.114, 11.521], [2.935, 2.231, 11.473], [9.894, 9.51, 10.316], [4.196, 8.172, 10.265], [0.626, 5.929, 11.103], [2.064, 4.099, 7.724], [3.465, 9.484, 9.531], [4.119, 1.158, 12.003], [1.741, 9.798, 5.75], [8.752, 4.289, 10.857], [8.673, 8.107, 7.192], [3.147, 9.31, 7.948], [10.343, 7.26, 11.447], [5.892, 8.158, 12.417], [7.036, 8.986, 11.584], [3.262, 2.797, 5.685], [2.335, 5.307, 8.794], [7.203, 8.195, 10.182], [6.572, 10.529, 11.544], [5.757, 1.419, 11.737], [8.415, 8.841, 12.389], [0.245, 10.005, 6.284], [3.568, 3.186, 23.4], [4.385, 3.279, 19.68], [4.316, 4.75, 14.552], [1.126, 3.185, 23.461], [8.721, 1.456, 19.281], [2.276, 4.934, 23.035], [8.776, 8.434, 21.446], [3.119, 5.219, 16.041], [10.187, 6.684, 21.936], [8.816, 10.189, 23.397], [7.25, 4.595, 14.182], [4.442, 8.787, 17.696], [2.238, 6.945, 19.148], [4.751, 10.139, 19.871], [2.282, 10.016, 19.347], [8.816, 3.189, 23.399], [6.374, 3.186, 23.454], [2.274, 1.434, 23.034], [6.055, 1.437, 21.636], [9.864, 3.203, 19.771], [7.522, 4.936, 23.028], [3.402, 5.11, 19.352], [1.126, 10.183, 23.46], [10.189, 3.186, 21.931], [8.778, 1.442, 21.443], [3.903, 9.233, 15.715], [6.04, 10.203, 18.225], [7.085, 6.687, 15.733], [7.126, 8.649, 17.745], [7.255, 3.073, 19.431], [2.275, 8.433, 23.037], [5.754, 10.295, 16.006], [8.497, 5.233, 15.72], [4.937, 6.687, 21.926], [6.051, 4.937, 21.637], [7.522, 8.435, 23.029], [9.804, 1.398, 17.57], [8.013, 2.855, 13.79], [3.528, 1.437, 21.449], [1.894, 4.706, 18.083], [6.375, 6.687, 23.452], [3.568, 10.189, 23.406], [0.631, 6.449, 18.041], [3.526, 8.44, 21.45], [3.477, 8.471, 19.426], [7.525, 1.437, 23.026], [0.804, 1.435, 21.645], [10.19, 10.184, 21.93], [10.045, 6.499, 19.755], [8.498, 4.798, 19.267], [4.489, 4.88, 17.596], [4.938, 3.186, 21.928], [4.67, 6.676, 19.751], [4.274, 7.239, 15.537], [5.748, 2.518, 15.817], [0.802, 4.937, 21.649], [1.128, 6.684, 23.467], [3.571, 6.687, 23.403], [10.011, 10.295, 19.756], [6.376, 10.187, 23.454], [9.728, 5.031, 17.516], [9.386, 3.434, 15.173], [8.773, 4.942, 21.444], [3.524, 4.94, 21.447], [8.816, 6.686, 23.408], [4.705, 1.38, 17.979], [0.803, 8.43, 21.648], [3.325, 1.312, 19.349], [4.937, 10.187, 21.931], [5.87, 3.138, 17.959], [7.43, 10.426, 19.6], [6.053, 8.437, 21.638], [-0.226, 8.21, 17.462], [1.986, 9.346, 16.152], [1.9, 1.798, 18.15], [0.384, 8.029, 15.143], [6.08, 2.237, 13.071], [1.559, 6.463, 16.128], [2.265, 10.222, 12.702], [7.206, 4.588, 17.421], [8.638, 8.419, 19.244], [7.468, 6.472, 19.302], [0.752, 10.325, 17.873], [3.386, 8.34, 12.934], [7.806, 1.094, 14.78], [7.179, 1.368, 17.456], [6.049, 6.763, 17.623], [0.532, 3.135, 16.995], [4.013, 2.517, 14.379], [5.791, 6.284, 14.087], [3.525, 0.312, 14.493], [2.348, 3.432, 15.651]]}, "run_times": ["melt and quench of 2 cells with the learned potential PET-MAD, 64 runs (164 atoms): 2,762 to 4,802 s each on 4 vCPUs (AMD EPYC, Intel Xeon).", "r²SCAN relaxation in VASP, 128 runs (164 atoms): 996 to 7,577 s each on 16 vCPUs (AMD EPYC, Intel Xeon).", "HSE06 single point in VASP, 4 runs (164 atoms): 1,537 to 2,194 s each on 16 vCPUs (AMD EPYC, Intel Xeon)."]}